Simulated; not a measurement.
{"formula": "CaMgIn6", "space_group": "P4/mmm", "property": "electric field gradients and quadrupole couplings", "method": {"name": "r²SCAN", "program": "dft", "known_error": "In our tests on 74 crystals, 83 quadrupole couplings of various elements lay typically 10% from the measured ones, and within 25% four times in five, though small ones can be far off."}, "notes": ["The gradients are for atoms at rest. Vzz is the tensor's principal value of largest size. A coupling is the size of eQVzz/h, for the isotope's tabulated quadrupole moment Q (Stone, IAEA, INDC(NDS)-0833, 2021). A site's number counts its element's sites in the structure's order.", "Spin–orbit coupling is left out, which can move the gradients at and beside In. In our tests it moved some heavy elements' by next to nothing, and Bi's in Bi₂Se₃ by over half."], "caution": "Some of these results are doubtful; see the notes after them.", "values": {"sites": {"Ca": {"Vzz_1e21_V_per_m2": 0.19, "asymmetry": 0.0, "isotope": "43Ca", "quadrupole_coupling_size_MHz": 0.186, "highest_NQR_line_MHz": 0.04}, "Mg": {"Vzz_1e21_V_per_m2": -0.41, "asymmetry": 0.0, "isotope": "25Mg", "quadrupole_coupling_size_MHz": 1.99, "highest_NQR_line_MHz": 0.596}, "In1": {"Vzz_1e21_V_per_m2": -7.69, "asymmetry": 0.23, "Vzz_axis": "at right angles to c (towards a neighbouring Ca)", "isotope": "115In", "quadrupole_coupling_size_MHz": 143, "highest_NQR_line_MHz": 23.8}, "In2": {"Vzz_1e21_V_per_m2": 4.98, "asymmetry": 0.04, "Vzz_axis": "at right angles to c", "isotope": "115In", "quadrupole_coupling_size_MHz": 93.0, "highest_NQR_line_MHz": 15.5}}}, "structure": {"cell": {"a": 6.645, "c": 4.544}, "sites": [["Ca", "1a", 0, 0, 0], ["Mg", "1c", 0.5, 0.5, 0], ["In", "2f", 0, 0.5, 0], ["In", "4k", 0.2578, 0.2578, 0.5]], "relaxed_in": "r²SCAN", "starting_structure": "a calculated one from the Alexandria database"}, "ground_state": {"method": "r²SCAN", "program": "dft", "energy_above_hull_meV_per_atom": 33, "magnetic_order": "none"}, "notes_on_the_results": {"notes": ["At In2, a coarser mesh of k-points changes the gradient by 9%.", "By Löwdin's projections, In1's p orbital along the axis of Vzz holds 0.75 electrons, and the two across it 0.65 each on average; In2's p orbital along the axis of Vzz holds 0.59 electrons, and the two across it 0.75 each on average. These counts move charge from anions to cations, so they compare only between sites with like neighbours, and to about 0.03 electron. In our tests an imbalance of under 0.2 electron followed the gradient poorly.", "At Ca and Mg, a coarser mesh of k-points may change the gradient by up to a quarter, or by 0.04 × 10²¹ V/m² where it is small.", "The remaining notes are on the crystal's structure and ground state.", "The crystal's relaxation began in space group Cmmm with 8 atoms in the primitive cell, and ended within 0.03 Å of the higher symmetry of space group P4/mmm."]}, "run_times": {"this_property": ["r²SCAN single point with electric field gradients, 2 runs (8 atoms): 12 s (900 k-points) and 21 s (1,944 k-points) on 16 vCPUs (AMD EPYC).", "r²SCAN single point (8 atoms, 448 k-points): 26 s on 4 vCPUs (AMD EPYC).", "Together these used 11 vCPU-minutes."]}}